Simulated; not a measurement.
{"formula": "Sr6Y2Al4O15", "space_group": "C2", "property": "point defect", "of": {"defect": "F on O's site", "site": ["O", "4c", 0.0706, 0.6136, 0.6918]}, "method": {"name": "r²SCAN supercell at one k-point, searched from several starting structures in PBEsol, corrected for its size, and set against HSE06's band edges", "program": "VASP 6.6.1, with our DFT code for the band edges and the permittivity, and pydefect 0.10.1 for the correction", "known_error": "Twenty donors' levels were 0.15 eV from measured ones on average, but the seven deeper than 0.1 eV were 0.4 off and the worst 1.4; formation energies were 0.5 eV off for Schottky and Frenkel pairs, nearly all in halides, and a like calculation of neutral oxygen vacancies was 0.8 eV off."}, "notes": ["The remaining notes are on the crystal's structure and ground state.", "The gap in r²SCAN is typically 20 to 30% too narrow, by our tests."], "caution": "Some of these results are doubtful; see the notes after them.", "values": {"host_band_gap_eV": 5.72, "stable_charges": [1, -1], "further_charges_may_be_stable": true, "transition_levels": [{"charges": "+1/-1", "above_valence_band_eV": 5.09, "below_conduction_band_eV": 0.63}], "formation_energy_with_fermi_level_at_valence_band_top_eV": {"+1": -3.77, "-1": 6.42}, "formation_energy_with_fermi_level_in_mid_gap_eV": -0.91, "growth_for_these_energies": {"favours_the_defect": "most", "chemical_potentials_from_elements_at_0_K_eV": {"F": -6.15, "O": -5.62}, "in_equilibrium_with": ["solid YAl₂ from the Materials Project", "solid Y₂O₃ from the Materials Project", "solid Sr₆Al₇O₁₆ (structure by analogy)", "solid Sr₃AlO₄F from the Materials Project"]}}, "structure": {"cell": {"a": 17.58, "b": 5.733, "c": 7.697, "beta": 90.75}, "sites": [["Sr", "2a", 0, 0, 0], ["Sr", "2b", 0, 0.9351, 0.5], ["Sr", "4c", 0.1591, 0.5644, 0.9671], ["Sr", "4c", 0.1733, 0.5451, 0.5042], ["Y", "4c", 0.157, 0.0404, 0.2463], ["Al", "4c", 0.0131, 0.5004, 0.2267], ["Al", "4c", 0.1907, 0.0521, 0.7561], ["O", "2a", 0, 0.5037, 0], ["O", "4c", 0.0432, 0.2159, 0.272], ["O", "4c", 0.0706, 0.6136, 0.6918], ["O", "4c", 0.0883, 0.7039, 0.2589], ["O", "4c", 0.1371, 0.0324, 0.9481], ["O", "4c", 0.1592, 0.0398, 0.5372], ["O", "4c", 0.2399, 0.3199, 0.7667], ["O", "4c", 0.2393, 0.3293, 0.2269]], "relaxed_in": "r²SCAN", "starting_structure": "a calculated one from the Materials Project"}, "ground_state": {"method": "r²SCAN", "program": "our DFT code", "energy_above_hull_meV_per_atom": 0, "magnetic_order": "none"}, "notes_on_the_results": {"notes": ["Charges from +1 to −1 were calculated, in a supercell of 81 atoms whose images lie 9.6 Å apart. There, at one k-point, VASP relaxed eleven defect structures with PBEsol, and then, with r²SCAN, the best at each charge that the defect held. A relaxation stops, often at its first step in the second functional, once it is predicted to gain under 4 meV more in the first or 8 meV in the second, and that gain is counted. One that runs out of steps may have up to 50 meV left. The size correction (after Kumagai and Oba) uses a static permittivity of 12 to 21 by axis. Of three sites it is on the one that is lowest at a charge of +1, by 0.59 and 0.91 eV in PBEsol. Its other charges were started only there, and on another site its levels may differ. Of the eight sites that O has, only three were calculated.", "Aligned by the mean electrostatic potential, HSE06's valence-band top lies 0.77 eV below r²SCAN's, and its conduction-band bottom 0.14 eV above r²SCAN's, whose gap is 4.82 eV with the supercell's settings. Unless it is said below, a deep level stays put while those edges move, so its depth changes by that edge's shift.", "The level (+1/−1) is where those two charges cross, but the charge 0 may be stable between them, since the search for a trapped electron found only one that has at most a quarter of its orbital on any one atom, and whose depth this method can't give. The charge of −1 may not be stable at all, since the state at a charge of 0 may lie lower.", "At a charge of +1, it has 1 Al at 1.75 Å and 1 Sr at 2.42 Å, where O had 1 Al at 1.73 Å and 1 Sr at 2.36 Å, and lies 0.5 Å off the site. At a charge of −1, it has 1 Al at 1.92 Å and 4 Sr at 2.66 to 2.76 Å, where O had 1 Al at 1.73 Å and 3 Sr at 2.36 to 2.66 Å, and lies 1.4 Å off the site.", "These further numbers aren't settled. A state at a charge of 0 isn't counted, since a carrier might trap itself more deeply. If it is counted, then by r²SCAN's own states, at +1, 0 and −1, the metastable (+1/0) lies 0.08 eV below the conduction-band bottom. At a charge of 0 the search for a trapped electron found one that is bound by 0.65 eV, but only 13% of it lies on its leading atom. The distortion that traps the electron costs 1.69 eV, so that its light would peak at 3.39 eV.", "F₂ and O₂ are taken as no richer than at 1000 K and 1 bar, and all else is at 0 K. With the Fermi level less than 3.77 eV above the valence-band top its energy is below zero, so it would form until it had pushed the Fermi level back.", "Only the nearest neighbours are listed, so longer bonds may be left out. HSE06 often makes so wide a gap too narrow, by a few tenths of an eV or, in the widest, by over 2 eV, so levels may lie further from one edge or both than is given, and one just inside the true gap may be missed. The edges' error also passes into the formation energies of charged states, and of those with a shallow or localised carrier."]}, "run_times": {"this_property": ["Our DFT code, r²SCAN single point (27 atoms, 24 k-points): 18 s on 4 vCPUs (Intel Xeon).", "Our DFT code, HSE06 single point with band energies (27 atoms, 15 k-points, bands at 3 k-points): 6.9 min on 16 vCPUs (Intel Xeon).", "Our DFT code, r²SCAN single point with band energies (27 atoms, 50 k-points, bands at 4 k-points): 35 s on 16 vCPUs (Intel Xeon).", "Our DFT code, r²SCAN DFPT Γ-point phonons, permittivity and Born charges with their ground state (27 atoms, 24 k-points, 48-point k-mesh for the field's response in a reduced basis): 33 min on 16 vCPUs (Intel Xeon).", "pydefect, finite-size charge corrections, 15 runs: 2 to 4 s each on 4 vCPUs (AMD EPYC), summing to 42 s.", "Its runs, timed or not, include those on the perfect crystal, and any on an element, but not those behind its hull of competing phases."]}}